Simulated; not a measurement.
{"formula": "FeCr2S4", "space_group": "C2/m", "property": "orbital make-up of the electronic states", "method": {"name": "r²SCAN, with Löwdin's projections of the states", "program": "our DFT code", "known_error": "In our tests on 61 crystals, our DFT code and VASP agreed within 0.05 eV on a centre and 1 point on a share nine times in ten, but another choice of orbitals often changes a share by 10 to 60% of itself, and typically moves a centre by 0.1 eV, or by 0.3 for an early metal's d and 0.7 for a metal's p."}, "notes": ["Our DFT code projects the states on free atoms' orbitals, made orthogonal by Löwdin's method, and our own script averages over energy, so counts and shares are approximate.", "The remaining notes are on the crystal's structure and ground state.", "A real form can lie above another if it is made at high pressure or temperature. DFT can also misrank two forms, as r²SCAN puts rutile above anatase, and hcp Co above bcc.", "r²SCAN's large moments can open a gap in a chalcogenide or pnictide of Fe, Co or Ni that is really a metal, as FeSe is, though a real gap may also be over twice as wide.", "r²SCAN can choose the wrong magnetic order, or give one to a crystal that really has none."], "caution": "The crystal's structure or ground state is in some doubt; see the notes after the results.", "structure": {"cell": {"a": 12.849, "b": 3.458, "c": 6.03, "beta": 118.29}, "sites": [["Fe", "2a", 0, 0, 0], ["Cr", "4i", 0.2609, 0, 0.2715], ["S", "4i", 0.1299, 0, 0.4519], ["S", "4i", 0.366, 0, 0.0291]], "relaxed_in": "r²SCAN", "starting_structure": "a calculated one from the Materials Project"}, "values": {"filled_shells": null, "shares_of_the_band_edges_percent": null}, "ground_state": {"method": "r²SCAN", "program": "our DFT code", "energy_above_hull_meV_per_atom": 30, "magnetic_order": "ferrimagnetic", "kind_of_order_is_decided_in_this_method": false}, "notes_on_the_results": {"notes": ["A run for this analysis departs from the ground state's: the gap between the same k-points is 0.44 eV in place of 0.07. So one of the two isn't converged, or they are in different states. For that reason its figures, which follow, don't count as the crystal's values. Filled states per atom, of the shells that this analysis covers, with their centre, and in brackets their mean energies around the 10% and the 90% mark: Fe 3d, 6.3 electrons at −3.51 eV (−5.38 to −0.56); Cr 3d, 4.7 electrons at −2.67 eV (−6.11 to −1.11); S 3p, 4.7 electrons at −3.77 eV (−5.94 to −1.39). Energies are from the valence-band top, and states are counted down to −12 eV, or −17 for Cr 3d and S 3p. A shell may have gaps between its marks, and a little weight in a distant band can pull either one far out.", "A run for this analysis departs from the ground state's: the gap between the same k-points is 0.44 eV in place of 0.07. So one of the two isn't converged, or they are in different states. For that reason its figures, which follow, don't count as the crystal's values. States within 0.3 eV of the valence-band top: 70% Fe 3d, 17% Cr 3d, 8% S 3p and 5% in other orbitals. The highest filled state itself is 68% Fe 3d, 20% Cr 3d, 5% S 3p and 7% in other orbitals. States within 0.3 eV of the conduction-band bottom: 64% Fe 3d, 18% Cr 3d, 13% S 3p and 5% in other orbitals. The lowest empty state itself is 81% Fe 3d, 14% S 3p, 3% Cr 3d and 3% in other orbitals. The analysis covers only Fe 3d, Cr 3d and S 3p, so any other shell, such as the s of Fe and Cr, counts among the other orbitals, however large its part. The other spin's edge lies 0.32 eV below the top and 0.84 eV above the bottom. The top and the bottom have the same spin.", "The remaining notes are on the crystal's structure and ground state.", "The crystal lies 30 meV per atom above another structure of this formula, a measured one (COD 9012149) in space group Fd-3m.", "The magnetic order is undecided, since the lowest states are too close to rank with confidence.", "The gap depends on the order: in r²SCAN and on the same k-points, another state, with opposed spins and no net moment, has a gap of 0.50 eV."]}, "run_times": {"this_property": ["Our DFT code, r²SCAN single point with density of states, 2 runs (7 atoms, 3,179-point k-mesh for the density of states, spin-polarised): 72 s (847 k-points) and 1.8 min (2,560 k-points) on 16 vCPUs (AMD EPYC)."]}}